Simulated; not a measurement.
{"material": "La₀.₅Bi₀.₅ScO₃/AgNbO₃ on GdScO₃(001)", "family": "junctions of perovskite oxides", "design": {"substrate": "GdScO3", "face": "001", "first": "La0.5Bi0.5ScO3", "second": "AgNbO3"}, "junction": "La₀.₅Bi₀.₅ScO₃/AgNbO₃ on GdScO₃(001)", "structure": "perovskite", "substrate": "GdScO₃", "face": "(001)", "method": {"program": "dft", "version": "0.2.0 for most permittivities and relaxations of superlattices", "settings": "PAW at 520 eV. Each layer is relaxed in r²SCAN as a strained bulk crystal. Its band edges are those of a dielectric-dependent hybrid, which is PBE0 with its share of exact exchange set once to the inverse of the layer's electronic permittivity in r²SCAN. r²SCAN adds the shifts from a finer k-mesh and from spin–orbit coupling. The potentials at the atoms of an r²SCAN superlattice line up the two layers, whose middles are held while the interfaces relax, and the barriers are the mean of its two interfaces'."}, "check_against_measurements": {"summary": "The barrier for holes was compared with five measured junctions (Schafranek et al., 2011; Treske et al., 2015; Baniecki et al., 2017; Kim et al., 2019; Hoffmann et al., 2026), which are too few for a verdict. Two of the five are photoemission values that their authors think 0.3 and 0.4 eV too small, and two more junctions were left out since laboratories disagree. Its mean error was 0.58 eV in a value, more than the measured values' mean size of 0.34 eV, and 0.43 eV in a change between two junctions, which beats predicting no change (0.73 eV) only through one of the five. Two barriers calculated as 1.1 eV were measured as 0.16 and 0.30 eV, and one calculated as −0.54 eV as 0.15 eV. HSE06, which hadn't been chosen beforehand, did better on the same five, with 0.37 eV in a value and 0.16 eV in a change. The barrier for electrons did worse than predicting no change, with a mean error of 1.2 eV on six junctions, whose values were derived from valence offsets and gaps, or from tunnelling fits that their authors call underestimates (Kim et al., 2017 and 2019; Cho et al., 2021). Alloys and the gaps are unchecked.", "properties": {"barrier for holes": {"bar": "missed, with too few cases, an error in a change of 0.43 eV, against a bar of 0.35 and 0.73 for predicting no change, and an error in a value of 0.58 eV, against a bar of 0.17", "least_change_taken_as_resolved": "0.75 eV"}}, "failed": {"barrier for electrons": "an error in a change of 0.83 eV, against a bar of 0.13 and 0.27 for predicting no change"}}, "warnings": "An alloy is one small ordered cell, the interfaces are undoped, and the atoms don't vibrate. Whether a layer could be grown, or would relax its strain, separate or take another structure, is untested. Each bulk layer keeps a centre of inversion, so a ferroelectric is calculated unpolarised. The superlattice's free planes can polarise. In five junctions with a titanate, barring their moves in the plane changed the r²SCAN line-up by up to 0.05 eV. Relaxed in the DFT code's r²SCAN, eleven alloys' lattice constants lay from 0.1% below to 0.8% above the interpolated ones, so an alloy's strains can be out by that much. Two B cations in equal amounts are in rock-salt order, whose gap may be far from a random alloy's. The layers share an AO plane at one interface and a BO₂ plane at the other, and the barriers are the mean of the two. Those planes leave no charge even where the cations' valences differ, so any electron gas is left out.", "definitions": "The barrier for electrons is the second layer's conduction edge less the first's, and that for holes is the first's valence edge less the second's. Of the four methods, the last is the result, and the only one that the check against measurements speaks of. The substrate only sets the lattice in the plane. Strain is positive under tension, against a lattice that in an alloy is interpolated linearly between calculated ones.", "barriers_from_the_first_layer_into_the_second_eV": {"r²SCAN": {"electrons": -2.122, "holes": 0.195}, "HSE06": {"electrons": -2.183, "holes": 0.554}, "dielectric-dependent hybrid": {"electrons": -2.258, "holes": 0.176}, "that hybrid with spin–orbit coupling": {"electrons": -1.585, "holes": 0.065}}, "calculated_alignment": "between straddling and staggered, as one barrier is under 0.1 eV", "layers": [{"material": "La₀.₅Bi₀.₅ScO₃", "is_an_ordered_model_of_an_alloy": true, "strains_along_the_cell_vectors_in_the_plane_percent": [-1.99, -1.99], "principal_strains_in_the_plane_percent": [-1.99, -1.99], "strain_along_the_growth_percent": 2.0, "mean_bonds_A": {"Sc–O": 2.097}, "mean_B_O_B_angles_degrees": {"in the plane": 145.2, "across the plane": 148.8}, "electronic_permittivity_r2scan": 5.34, "share_of_exact_exchange": 0.187, "orbitals_of_the_edges_r2scan": {"valence": {"O 2p": 0.788, "La 5d": 0.007, "La 4f": 0.01, "Bi 6s": 0.175, "Bi 6p": 0.013}, "conduction": {"O 2s": 0.062, "O 2p": 0.144, "Sc 3d": 0.201, "La 5d": 0.021, "La 4f": 0.028, "Bi 6p": 0.529}}, "gap_eV": {"r²SCAN": 3.5, "HSE06": 4.216, "dielectric-dependent hybrid": 4.463, "that hybrid with spin–orbit coupling": 3.787}, "structure_before_relaxing_A": {"symbols": ["O", "O", "O", "O", "O", "O", "O", "O", "O", "O", "O", "O", "Sc", "Sc", "Sc", "Sc", "La", "Bi", "La", "Bi"], "cell": [[5.601, 0.0, 0.0], [0.0, 5.601, 0.0], [0.0, 0.0, 8.1803]], "positions": [[1.260225, 1.540275, -0.204513], [4.060725, 1.260225, 0.204513], [1.540275, 4.340775, -0.204513], [4.340775, 4.060725, 0.204513], [0.280042, 0.0, 2.045075], [2.520458, 2.8005, 2.045075], [1.260225, 1.540275, 4.294663], [4.060725, 1.260225, 3.885637], [1.540275, 4.340775, 4.294663], [4.340775, 4.060725, 3.885637], [-0.280042, 0.0, 6.135225], [3.080542, 2.8005, 6.135225], [0.0, 0.0, 0.0], [2.8005, 2.8005, 0.0], [0.0, 0.0, 4.09015], [2.8005, 2.8005, 4.09015], [2.8005, 0.0, 2.045075], [0.0, 2.8005, 2.045075], [2.8005, 0.0, 6.135225], [0.0, 2.8005, 6.135225]]}, "structure_after_relaxing_A": {"symbols": ["O", "O", "O", "O", "O", "O", "O", "O", "O", "O", "O", "O", "Sc", "Sc", "Sc", "Sc", "La", "Bi", "La", "Bi"], "cell": [[5.601, 0.0, 0.0], [0.0, 5.601, 0.0], [0.0, 0.0, 8.243889]], "positions": [[1.104606, 1.69865, 7.73238], [3.863444, 1.075357, 0.340624], [1.737556, 4.525643, 7.903265], [4.496394, 3.90235, 0.511509], [0.506637, 0.175348, 2.060972], [2.197285, 2.914968, 2.060972], [1.104606, 1.69865, 4.633453], [3.863444, 1.075357, 3.781321], [1.737556, 4.525643, 4.462568], [4.496394, 3.90235, 3.610435], [5.094363, -0.175348, 6.182917], [3.403715, 2.686032, 6.182917], [-0.0, 0.0, 0.0], [2.8005, 2.8005, 0.0], [-0.0, 0.0, 4.121944], [2.8005, 2.8005, 4.121944], [2.850723, -0.21448, 2.060972], [-0.05685, 2.616617, 2.060972], [2.750277, 0.21448, 6.182917], [0.05685, 2.984383, 6.182917]]}}, {"material": "AgNbO₃", "is_an_ordered_model_of_an_alloy": false, "strains_along_the_cell_vectors_in_the_plane_percent": [0.83, 0.83], "principal_strains_in_the_plane_percent": [0.83, 0.83], "strain_along_the_growth_percent": -0.5, "mean_bonds_A": {"Nb–O": 1.998}, "mean_B_O_B_angles_degrees": {"in the plane": 162.3, "across the plane": 159.2}, "electronic_permittivity_r2scan": 7.08, "share_of_exact_exchange": 0.141, "orbitals_of_the_edges_r2scan": {"valence": {"O 2p": 0.445, "Ag 4d": 0.551}, "conduction": {"Nb 4d": 0.999}}, "gap_eV": {"r²SCAN": 1.574, "HSE06": 2.587, "dielectric-dependent hybrid": 2.381, "that hybrid with spin–orbit coupling": 2.268}, "structure_before_relaxing_A": {"symbols": ["O", "O", "O", "O", "O", "O", "O", "O", "O", "O", "O", "O", "Nb", "Nb", "Nb", "Nb", "Ag", "Ag", "Ag", "Ag"], "cell": [[5.601, 0.0, 0.0], [0.0, 5.601, 0.0], [0.0, 0.0, 7.817224]], "positions": [[1.260225, 1.540275, -0.19543], [4.060725, 1.260225, 0.19543], [1.540275, 4.340775, -0.19543], [4.340775, 4.060725, 0.19543], [0.280052, 0.0, 1.954306], [2.520448, 2.8005, 1.954306], [1.540275, 1.260225, 4.104042], [4.340775, 1.540275, 3.713183], [1.260225, 4.060725, 4.104042], [4.060725, 4.340775, 3.713183], [-0.280052, 0.0, 5.862918], [3.080552, 2.8005, 5.862918], [0.0, 0.0, 0.0], [2.8005, 2.8005, 0.0], [0.0, 0.0, 3.908612], [2.8005, 2.8005, 3.908612], [2.8005, 0.0, 1.954306], [0.0, 2.8005, 1.954306], [2.8005, 0.0, 5.862918], [0.0, 2.8005, 5.862918]]}, "structure_after_relaxing_A": {"symbols": ["O", "O", "O", "O", "O", "O", "O", "O", "O", "O", "O", "O", "Nb", "Nb", "Nb", "Nb", "Ag", "Ag", "Ag", "Ag"], "cell": [[5.601, 0.0, 0.0], [0.0, 5.601, 0.0], [0.0, 0.13183, 7.816715]], "positions": [[1.270894, 1.658615, 7.567865], [4.071394, 1.273714, 0.24885], [1.529606, 4.459115, 7.567865], [4.330106, 4.074214, 0.24885], [0.358143, 0.032957, 1.954179], [2.442357, 2.833457, 1.954179], [1.529606, 1.339629, 4.157207], [4.330106, 1.5927, 3.659507], [1.270894, 4.140129, 4.157207], [4.071394, 4.3932, 3.659507], [5.242857, 0.098872, 5.862536], [3.158643, 2.899372, 5.862536], [0.0, 0.0, -0.0], [2.8005, 2.8005, 0.0], [0.0, 0.065915, 3.908357], [2.8005, 2.866415, 3.908357], [2.80494, 0.032957, 1.954179], [-0.00444, 2.833457, 1.954179], [2.79606, 0.098872, 5.862536], [0.00444, 2.899372, 5.862536]]}}], "superlattice": {"thicknesses_A": {"AgNbO₃": 21.5, "La₀.₅Bi₀.₅ScO₃": 26.8}, "atoms_held": [1, 3, 6, 8, 11, 14, 17, 20, 23, 26, 29, 31, 34, 36, 39, 42, 45, 48, 51, 53, 56, 59, 63, 66, 70, 73, 76, 79, 82, 85, 89, 92, 95, 98, 102, 105, 108, 111, 115, 118], "structure_before_relaxing_A": {"symbols": ["O", "O", "O", "O", "O", "O", "O", "O", "O", "O", "O", "O", "O", "O", "O", "O", "O", "O", "O", "O", "O", "O", "O", "O", "O", "O", "O", "O", "O", "O", "O", "O", "O", "Nb", "Nb", "Nb", "Nb", "Nb", "Nb", "Nb", "Nb", "Nb", "Nb", "Nb", "Ag", "Ag", "Ag", "Ag", "Ag", "Ag", "Ag", "Ag", "Ag", "Ag", "Ag", "O", "O", "O", "O", "O", "O", "O", "O", "O", "O", "O", "O", "O", "O", "O", "O", "O", "O", "O", "O", "O", "O", "O", "O", "O", "O", "O", "O", "O", "O", "O", "O", "O", "O", "O", "O", "O", "O", "O", "Sc", "Sc", "Sc", "Sc", "Sc", "Sc", "Sc", "Sc", "Sc", "Sc", "Sc", "Sc", "Sc", "La", "La", "La", "Bi", "Bi", "Bi", "La", "La", "La", "La", "Bi", "Bi", "Bi"], "cell": [[5.601, 0.0, 0.0], [0.0, 5.601, 0.0], [0.0, 0.362533, 48.288606]], "positions": [[1.270894, 1.889318, 48.039756], [1.270894, 1.658615, 7.567865], [1.270894, 1.790445, 15.38458], [4.071394, 1.405544, 8.065565], [4.071394, 1.537374, 15.88228], [1.529606, 4.689818, 48.039756], [1.529606, 4.459115, 7.567865], [1.529606, 4.590945, 15.38458], [4.330106, 4.206044, 8.065565], [4.330106, 4.337874, 15.88228], [0.358143, 0.032957, 1.954179], [0.358143, 0.164787, 9.770894], [0.358143, 0.296617, 17.587609], [2.442357, 2.833457, 1.954179], [2.442357, 2.965287, 9.770894], [2.442357, 3.097117, 17.587609], [1.529606, 1.339629, 4.157207], [1.529606, 1.471459, 11.973922], [1.529606, 1.603289, 19.790637], [4.330106, 1.5927, 3.659507], [4.330106, 1.72453, 11.476222], [4.330106, 1.85636, 19.292937], [1.270894, 4.140129, 4.157207], [1.270894, 4.271959, 11.973922], [1.270894, 4.403789, 19.790637], [4.071394, 4.3932, 3.659507], [4.071394, 4.52503, 11.476222], [4.071394, 4.65686, 19.292937], [5.242857, 0.098872, 5.862536], [5.242857, 0.230702, 13.679251], [3.158643, 2.899372, 5.862536], [3.158643, 3.031202, 13.679251], [3.158643, 3.163032, 21.495966], [0.0, 0.0, 0.0], [0.0, 0.13183, 7.816715], [0.0, 0.26366, 15.63343], [2.8005, 2.93233, 7.816715], [2.8005, 3.06416, 15.63343], [0.0, 0.065915, 3.908357], [0.0, 0.197745, 11.725072], [0.0, 0.329575, 19.541787], [2.8005, 2.866415, 3.908357], [2.8005, 2.998245, 11.725072], [2.8005, 3.130075, 19.541787], [2.80494, 0.032957, 1.954179], [2.80494, 0.164787, 9.770894], [2.80494, 0.296617, 17.587609], [5.59656, 2.833457, 1.954179], [5.59656, 2.965287, 9.770894], [5.59656, 3.097117, 17.587609], [2.79606, 0.098872, 5.862536], [2.79606, 0.230702, 13.679251], [0.00444, 2.899372, 5.862536], [0.00444, 3.031202, 13.679251], [0.00444, 3.163032, 21.495966], [1.104606, 2.061183, 23.04543], [1.104606, 2.061183, 31.289319], [1.104606, 2.061183, 39.533208], [3.863444, 1.437889, 23.897563], [3.863444, 1.437889, 32.141452], [3.863444, 1.43789, 40.385341], [3.863444, 1.075357, 0.340624], [1.737556, 4.888176, 23.216315], [1.737556, 4.888176, 31.460204], [1.737556, 4.888176, 39.704093], [4.496394, 4.264882, 24.068448], [4.496394, 4.264882, 32.312337], [4.496394, 4.264883, 40.556226], [4.496394, 3.90235, 0.511509], [0.506637, 0.537881, 25.617911], [0.506637, 0.537881, 33.8618], [0.506637, 0.537881, 42.105689], [2.197285, 3.2775, 25.617911], [2.197285, 3.2775, 33.8618], [2.197285, 3.2775, 42.105689], [1.104606, 2.061183, 28.190392], [1.104606, 2.061183, 36.434281], [1.104606, 2.061183, 44.67817], [3.863444, 1.437889, 27.33826], [3.863444, 1.437889, 35.582149], [3.863444, 1.437889, 43.826038], [1.737556, 4.888176, 28.019507], [1.737556, 4.888176, 36.263396], [1.737556, 4.888176, 44.507285], [4.496394, 4.264882, 27.167374], [4.496394, 4.264882, 35.411263], [4.496394, 4.264882, 43.655152], [5.094363, 0.187184, 21.495967], [5.094363, 5.788185, 29.739856], [5.094363, 5.788184, 37.983745], [5.094363, 5.788185, 46.227634], [3.403715, 3.048565, 29.739856], [3.403715, 3.048564, 37.983745], [3.403715, 3.048564, 46.227634], [0.0, 0.362533, 23.556939], [0.0, 0.362533, 31.800828], [0.0, 0.362533, 40.044717], [2.8005, 3.163032, 23.556939], [2.8005, 3.163032, 31.800828], [2.8005, 3.163032, 40.044717], [2.8005, 2.8005, 0.0], [0.0, 0.362533, 27.678883], [0.0, 0.362533, 35.922772], [0.0, 0.362533, 44.166661], [2.8005, 3.163032, 27.678883], [2.8005, 3.163032, 35.922772], [2.8005, 3.163032, 44.166661], [2.850723, 5.749052, 25.617911], [2.850723, 5.749052, 33.8618], [2.850723, 5.749052, 42.105689], [5.54415, 2.97915, 25.617911], [5.54415, 2.97915, 33.8618], [5.54415, 2.97915, 42.105689], [2.750277, 0.577013, 21.495967], [2.750277, 0.577013, 29.739856], [2.750277, 0.577013, 37.983745], [2.750277, 0.577013, 46.227634], [0.05685, 3.346915, 29.739856], [0.05685, 3.346915, 37.983745], [0.05685, 3.346915, 46.227634]]}, "structure_after_relaxing_A": {"symbols": ["O", "O", "O", "O", "O", "O", "O", "O", "O", "O", "O", "O", "O", "O", "O", "O", "O", "O", "O", "O", "O", "O", "O", "O", "O", "O", "O", "O", "O", "O", "O", "O", "O", "Nb", "Nb", "Nb", "Nb", "Nb", "Nb", "Nb", "Nb", "Nb", "Nb", "Nb", "Ag", "Ag", "Ag", "Ag", "Ag", "Ag", "Ag", "Ag", "Ag", "Ag", "Ag", "O", "O", "O", "O", "O", "O", "O", "O", "O", "O", "O", "O", "O", "O", "O", "O", "O", "O", "O", "O", "O", "O", "O", "O", "O", "O", "O", "O", "O", "O", "O", "O", "O", "O", "O", "O", "O", "O", "O", "Sc", "Sc", "Sc", "Sc", "Sc", "Sc", "Sc", "Sc", "Sc", "Sc", "Sc", "Sc", "Sc", "La", "La", "La", "Bi", "Bi", "Bi", "La", "La", "La", "La", "Bi", "Bi", "Bi"], "cell": [[5.601, 0.0, 0.0], [0.0, 5.601, 0.0], [0.0, 0.362533, 48.288606]], "positions": [[1.155187, 1.84063, 47.772002], [1.270894, 1.658615, 7.567865], [1.239264, 1.827053, 15.355408], [4.071394, 1.405544, 8.065565], [4.031926, 1.516434, 15.868978], [1.566318, 4.74002, 47.792598], [1.529606, 4.459115, 7.567865], [1.558535, 4.627245, 15.40577], [4.330106, 4.206044, 8.065565], [4.362525, 4.317349, 15.89901], [0.407766, 0.060167, 1.93633], [0.358143, 0.164787, 9.770894], [0.3405, 0.365828, 17.583582], [2.404985, 2.86593, 2.024699], [2.442357, 2.965287, 9.770894], [2.438288, 3.03629, 17.575182], [1.610644, 1.247473, 4.18038], [1.529606, 1.471459, 11.973922], [1.253107, 1.82555, 19.887077], [4.411435, 1.623057, 3.640472], [4.330106, 1.72453, 11.476222], [3.973196, 1.45523, 19.390486], [1.217762, 4.079675, 4.181452], [1.270894, 4.271959, 11.973922], [1.650534, 4.727065, 19.773665], [4.054326, 4.429332, 3.641819], [4.071394, 4.52503, 11.476222], [4.39621, 4.307742, 19.180775], [5.237894, 0.119405, 5.861504], [5.242857, 0.230702, 13.679251], [3.153006, 2.928886, 5.871307], [3.158643, 3.031202, 13.679251], [3.201974, 3.116411, 21.419203], [-0.011422, -0.008345, 0.069683], [0.0, 0.13183, 7.816715], [-0.024866, 0.460806, 15.62963], [2.8005, 2.93233, 7.816715], [2.832462, 3.253369, 15.62828], [-0.015168, -0.136261, 3.956776], [0.0, 0.197745, 11.725072], [-0.019052, 0.455491, 19.553759], [2.835522, 2.646434, 3.878508], [2.8005, 2.998245, 11.725072], [2.86124, 3.286837, 19.517368], [2.802898, -0.073458, 1.912441], [2.80494, 0.164787, 9.770894], [2.746678, 0.352802, 17.543718], [5.633977, 2.750367, 1.915643], [5.59656, 2.965287, 9.770894], [5.677288, 3.132182, 17.572116], [2.793607, 0.026293, 5.882479], [2.79606, 0.230702, 13.679251], [-0.004797, 2.830481, 5.87295], [0.00444, 3.031202, 13.679251], [-0.015871, 3.267764, 21.765634], [1.212568, 1.939977, 23.101155], [1.104606, 2.061183, 31.289319], [1.104022, 2.056523, 39.529801], [3.899179, 1.411929, 23.790792], [3.863444, 1.437889, 32.141452], [3.857605, 1.430533, 40.382167], [3.950609, 0.976896, 0.115973], [1.818991, 4.914951, 23.340464], [1.737556, 4.888176, 31.460204], [1.7351, 4.883586, 39.702429], [4.469512, 4.275056, 24.149658], [4.496394, 4.264882, 32.312337], [4.492498, 4.261939, 40.566231], [4.601412, 3.849918, 0.117964], [0.49771, 0.499789, 25.633706], [0.506637, 0.537881, 33.8618], [0.496381, 0.519175, 42.093361], [2.211306, 3.245387, 25.631561], [2.197285, 3.2775, 33.8618], [2.197191, 3.26915, 42.094673], [1.11535, 2.051017, 28.201064], [1.104606, 2.061183, 36.434281], [1.118539, 2.022323, 44.644244], [3.875799, 1.431731, 27.344033], [3.863444, 1.437889, 35.582149], [3.851383, 1.404248, 43.849714], [1.752542, 4.883273, 28.017386], [1.737556, 4.888176, 36.263396], [1.731151, 4.873348, 44.467082], [4.516656, 4.244966, 27.191645], [4.496394, 4.264882, 35.411263], [4.505504, 4.237781, 43.690801], [5.225885, 0.08129, 21.425727], [5.098497, 5.783711, 29.745212], [5.094363, 5.788184, 37.983745], [5.142397, 5.733559, 46.230175], [3.407098, 3.043848, 29.746556], [3.403715, 3.048564, 37.983745], [3.340469, 3.045689, 46.212208], [0.049702, 0.316429, 23.599037], [0.0, 0.362533, 31.800828], [-0.003479, 0.361456, 40.036717], [2.774914, 3.146394, 23.573845], [2.8005, 3.163032, 31.800828], [2.799622, 3.157885, 40.038983], [2.810242, 2.806219, 0.026998], [0.00962, 0.355716, 27.686689], [0.0, 0.362533, 35.922772], [0.016214, 0.36974, 44.130289], [2.807715, 3.154307, 27.686195], [2.8005, 3.163032, 35.922772], [2.767173, 3.13775, 44.158295], [2.865698, 5.746613, 25.61088], [2.850723, 5.749052, 33.8618], [2.848263, 5.738558, 42.100386], [5.546642, 2.983399, 25.631353], [5.54415, 2.97915, 33.8618], [5.54441, 2.986591, 42.115264], [2.760047, 0.573843, 21.658532], [2.754471, 0.573129, 29.741855], [2.750277, 0.577013, 37.983745], [2.73844, 0.556721, 46.161804], [0.058037, 3.343389, 29.737601], [0.05685, 3.346915, 37.983745], [-0.035825, 3.41868, 46.25909]]}}, "run_times": ["r²SCAN relaxation of a strained layer in the DFT code, 4 runs (20 atoms): 27 to 36 s each on 16 vCPUs (AMD EPYC).", "r²SCAN bands and permittivity of a strained layer in the DFT code, 2 runs (20 atoms): 78 to 88 s each on 16 vCPUs (AMD EPYC).", "r²SCAN, HSE06, dielectric-dependent hybrid and spin–orbit levels of a strained layer in the DFT code, 2 runs (20 atoms): 146 to 158 s each on 16 vCPUs (AMD EPYC).", "r²SCAN relaxation of the superlattice (120 atoms): 701 s on 16 vCPUs (Intel Xeon)."]}